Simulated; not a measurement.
{"material": "amorphous Al₀.₆In₀.₄O₁.₂₉N₀.₁₄ on 4H-SiC", "family": "amorphous insulators on GaN and silicon carbide", "design": {"channel": "4H-SiC", "host": "Al", "guest": "In", "share": 0.4, "nitrogen": 0.1}, "what": "one cell of amorphous Al₀.₆In₀.₄O₁.₂₉N₀.₁₄", "formula": "Al30In20N6O66", "method": "Quenched from the melt with the learned potential PET-MAD, which also gave the vibrations, and relaxed with its cell in r²SCAN (our DFT code). The gap with vibrations is from one snapshot, so its difference from the gap at rest is noisy. A gap is at Γ. It passes over one filled level for every 20 anions, and up to as many empty ones that are spread over fewer than ten atoms. The optical permittivity is from r²SCAN in VASP.", "check_against_measurements": {"summary": "Barriers for holes were compared with 18 photoemission values from three groups, mostly of simple oxides on GaN. A change of insulator within one group's values was 0.63 eV off, against 1.03 eV for predicting no change, but among the metal oxides alone it was hardly better than predicting no change. Barriers for electrons failed the same check (1.6 eV off, no better than no change), and oxynitrides, the interface's own dipole and the other properties are unchecked.", "properties": {"barrier for holes": {"bar": "missed, with an error in a change of 0.63 eV, where 0.5 was allowed and predicting no change gives 1.03", "least_change_taken_as_resolved": "0.65 eV"}}, "failed": {"barrier for electrons": "an error in a change of 1.63 eV, against a bar of 0.50 and 1.60 for predicting no change"}}, "known_limit": "Against 12 measured cases on GaN and SiC, ten of this method's conduction edges were within about 0.8 eV, as often high as low. MgO's was about 3 eV too low, and that of an oxide of Al and Ti 1.5 eV too high. So a change in the barrier for electrons between insulators was no better than predicting none.", "caveats": ["By our own rule, a cell is partly crystallised if its cations' strongest Bragg peak is over half a perfect crystal's. Glassy ones have 0.15 to 0.4 of it, and some lie between.", "The hybrid's gaps of these glasses can miss those of real films by about 2 eV either way. Silica's is 9.9 eV against a measured 8.9 (Afanas'ev and Stesmans, 2000), and MgO's barriers on GaN are 2.3 eV for holes and 0.1 for electrons, against a measured 1.2 and 2.8 (Supardan and colleagues, 2019)."], "quench_ps": 14.4, "partly_crystallised": false, "density_g_cm3": 4.445, "optical_permittivity_zz": 3.519, "gap_ev": {"r2scan": 2.204, "hse06": 3.062, "dielectric_dependent_pbe0": 4.068, "dielectric_dependent_pbe0_with_vibrations": 3.815}, "cations": {"Al": {"anions_around": 4.267, "median_bond_angstrom": 1.79}, "In": {"anions_around": 4.75, "median_bond_angstrom": 2.135}}, "largest_force_left_ev_angstrom": 0.026, "structure_from_learned_potential": {"lattice_angstrom": [[11.659, 0.0, 0.0], [0.0, 11.659, 0.0], [0.0, 0.0, 11.659]], "sites_fractional": [["O", 0.2707, 0.8713, 0.6685], ["O", 0.29, 0.3891, 0.2374], ["O", 0.3489, 0.1828, 0.195], ["O", 0.5234, 0.9931, 0.0249], ["Al", 0.7065, 0.2903, 0.6671], ["O", 0.9594, 0.4963, 0.9915], ["Al", 0.5978, 0.4474, 0.0487], ["O", 0.7955, 0.76, 0.3898], ["Al", 0.8568, 0.3967, 0.3443], ["N", 0.6628, 0.5595, 0.1376], ["O", 0.4422, 0.0131, 0.5882], ["O", 0.6397, 0.8711, 0.1974], ["Al", 0.6189, 0.9507, 0.9143], ["O", 0.2968, 0.6676, 0.7719], ["Al", 0.4517, 0.2969, 0.7986], ["O", 0.7838, 0.9017, 0.7154], ["Al", 0.9196, 0.2073, 0.7476], ["Al", 0.9303, 0.9237, 0.7369], ["Al", 0.144, 0.8271, 0.5748], ["Al", 0.149, 0.1123, 0.415], ["In", 0.8702, 0.8925, 0.0589], ["In", 0.3943, 0.0608, 0.8064], ["In", 0.8425, 0.5729, 0.1217], ["Al", 0.7414, 0.628, 0.4328], ["O", 0.0117, 0.0015, 0.0558], ["Al", 0.5811, 0.6755, 0.6253], ["In", 0.9816, 0.0917, 0.2116], ["O", 0.1991, 0.9996, 0.308], ["Al", 0.3492, 0.2696, 0.3254], ["O", 0.6673, 0.3112, 0.0315], ["O", 0.1135, 0.5262, 0.1532], ["Al", 0.3927, 0.9101, 0.0342], ["O", 0.2792, 0.8353, 0.4656], ["O", 0.1007, 0.7022, 0.6396], ["In", 0.7259, 0.2544, 0.1871], ["O", 0.5221, 0.5772, 0.7188], ["In", 0.9752, 0.3142, 0.0462], ["Al", 0.2804, 0.8128, 0.8041], ["N", 0.9955, 0.4101, 0.4089], ["O", 0.9742, 0.0619, 0.788], ["O", 0.857, 0.1749, 0.1004], ["O", 0.9373, 0.8063, 0.8401], ["In", 0.7656, 0.74, 0.8396], ["Al", 0.9446, 0.7115, 0.4097], ["N", 0.9019, 0.3001, 0.8787], ["O", 0.2114, 0.2461, 0.3864], ["O", 0.9422, 0.4905, 0.711], ["O", 0.7147, 0.4507, 0.6415], ["O", 0.7677, 0.266, 0.3596], ["O", 0.173, 0.3682, 0.9678], ["O", 0.3776, 0.8969, 0.8802], ["Al", 0.2988, 0.0421, 0.1996], ["In", 0.7441, 0.918, 0.3358], ["O", 0.3533, 0.4062, 0.8215], ["O", 0.2128, 0.0852, 0.553], ["O", 0.0492, 0.938, 0.635], ["O", 0.2675, 0.9985, 0.058], ["O", 0.2047, 0.7486, 0.2229], ["N", 0.9992, 0.0999, 0.3905], ["In", 0.59, 0.1525, 0.4148], ["In", 0.033, 0.3837, 0.5784], ["Al", 0.6301, 0.4893, 0.7841], ["In", 0.3254, 0.2982, 0.0552], ["O", 0.796, 0.7342, 0.0292], ["In", 0.3992, 0.5697, 0.8734], ["O", 0.614, 0.8, 0.9101], ["Al", 0.8247, 0.5614, 0.6482], ["O", 0.5193, 0.8103, 0.6044], ["O", 0.1568, 0.8371, 0.8834], ["N", 0.0712, 0.2374, 0.6852], ["O", 0.2811, 0.5895, 0.02], ["O", 0.4226, 0.7654, 0.0677], ["O", 0.4763, 0.3773, 0.349], ["O", 0.7422, 0.49, 0.3745], ["In", 0.6089, 0.7235, 0.0862], ["O", 0.8765, 0.6137, 0.5127], ["Al", 0.3846, 0.8745, 0.5692], ["Al", 0.5537, 0.9927, 0.1735], ["Al", 0.3583, 0.1351, 0.5609], ["In", 0.7634, 0.1828, 0.9341], ["O", 0.4061, 0.6105, 0.2456], ["O", 0.1746, 0.4635, 0.6669], ["O", 0.7575, 0.172, 0.7549], ["Al", 0.193, 0.8455, 0.3432], ["In", 0.1328, 0.0056, 0.9384], ["O", 0.7278, 0.6809, 0.6714], ["Al", 0.8974, 0.4571, 0.8545], ["O", 0.8776, 0.9421, 0.2279], ["O", 0.5944, 0.3369, 0.7748], ["Al", 0.1136, 0.0794, 0.6796], ["O", 0.8678, 0.3977, 0.1911], ["O", 0.9571, 0.6527, 0.2706], ["O", 0.5585, 0.5138, 0.9207], ["Al", 0.0512, 0.7364, 0.912], ["In", 0.1154, 0.3761, 0.2834], ["O", 0.5688, 0.0219, 0.7912], ["Al", 0.1628, 0.6005, 0.7239], ["O", 0.0673, 0.8022, 0.4266], ["N", 0.707, 0.0283, 0.4768], ["In", 0.6372, 0.964, 0.6361], ["O", 0.1028, 0.5997, 0.8685], ["O", 0.4142, 0.1715, 0.4258], ["In", 0.5993, 0.4312, 0.4707], ["O", 0.4633, 0.4062, 0.1047], ["Al", 0.3259, 0.6757, 0.1421], ["O", 0.3828, 0.2136, 0.6882], ["O", 0.4094, 0.2081, 0.9172], ["O", 0.4151, 0.9509, 0.2104], ["Al", 0.1394, 0.5183, 0.0009], ["O", 0.2121, 0.079, 0.8004], ["O", 0.0864, 0.2412, 0.1617], ["Al", 0.4213, 0.4675, 0.2369], ["Al", 0.0766, 0.6695, 0.1825], ["O", 0.6012, 0.6135, 0.4882], ["O", 0.6108, 0.271, 0.5477], ["O", 0.752, 0.0015, 0.9633], ["In", 0.8566, 0.1467, 0.4738], ["O", 0.8575, 0.2675, 0.606], ["O", 0.7697, 0.5419, 0.8404], ["O", 0.0267, 0.7336, 0.0579], ["O", 0.6154, 0.1143, 0.2389], ["In", 0.1967, 0.3254, 0.7818]]}, "structure_after_r2scan": {"lattice_angstrom": [[11.746, -0.218, -0.011], [-0.218, 11.67, -0.222], [-0.011, -0.222, 11.58]], "sites_fractional": [["O", 0.2891, 0.8835, 0.6724], ["O", 0.2882, 0.3941, 0.2401], ["O", 0.3429, 0.1885, 0.1991], ["O", 0.5222, 0.9903, 0.0335], ["Al", 0.7051, 0.2864, 0.6618], ["O", 0.963, 0.4956, 0.9852], ["Al", 0.5968, 0.4447, 0.0513], ["O", 0.8005, 0.7577, 0.3841], ["Al", 0.8617, 0.4034, 0.3361], ["N", 0.6677, 0.5626, 0.1368], ["O", 0.4542, 0.0124, 0.549], ["O", 0.6321, 0.8676, 0.2047], ["Al", 0.6031, 0.9415, 0.9144], ["O", 0.3053, 0.668, 0.7698], ["Al", 0.4537, 0.2946, 0.8015], ["O", 0.7914, 0.8936, 0.7154], ["Al", 0.921, 0.2061, 0.7413], ["Al", 0.9368, 0.9176, 0.7359], ["Al", 0.1559, 0.8299, 0.5752], ["Al", 0.147, 0.1168, 0.4193], ["In", 0.8517, 0.9128, 0.0543], ["In", 0.386, 0.061, 0.8209], ["In", 0.8457, 0.5797, 0.1162], ["Al", 0.7415, 0.6273, 0.4286], ["O", 0.0073, 0.0017, 0.0566], ["Al", 0.5839, 0.6752, 0.6275], ["In", 0.9774, 0.1033, 0.2115], ["O", 0.201, 0.0012, 0.316], ["Al", 0.3442, 0.2784, 0.3322], ["O", 0.6611, 0.3069, 0.0348], ["O", 0.1174, 0.5242, 0.153], ["Al", 0.3891, 0.9078, 0.0444], ["O", 0.2826, 0.8336, 0.4676], ["O", 0.1175, 0.7044, 0.6386], ["In", 0.7191, 0.2455, 0.1879], ["O", 0.5275, 0.5747, 0.7214], ["In", 0.9648, 0.3179, 0.043], ["Al", 0.2859, 0.8127, 0.8019], ["N", 0.9977, 0.4218, 0.4075], ["O", 0.9679, 0.0644, 0.7777], ["O", 0.8497, 0.1746, 0.0931], ["O", 0.9423, 0.8036, 0.8391], ["In", 0.7666, 0.7399, 0.8428], ["Al", 0.9471, 0.712, 0.4085], ["N", 0.8881, 0.2987, 0.8706], ["O", 0.2045, 0.2536, 0.3893], ["O", 0.939, 0.492, 0.7076], ["O", 0.7142, 0.4466, 0.6381], ["O", 0.7848, 0.268, 0.3508], ["O", 0.1729, 0.3708, 0.9632], ["O", 0.3779, 0.8973, 0.8899], ["Al", 0.2993, 0.0458, 0.2081], ["In", 0.7434, 0.9122, 0.3417], ["O", 0.3569, 0.4033, 0.8082], ["O", 0.211, 0.0855, 0.5561], ["O", 0.0595, 0.9325, 0.6412], ["O", 0.2661, 0.9942, 0.0663], ["O", 0.2092, 0.749, 0.2235], ["N", 0.9983, 0.1024, 0.3916], ["In", 0.5681, 0.1218, 0.4302], ["In", 0.0327, 0.3807, 0.574], ["Al", 0.6313, 0.4873, 0.7848], ["In", 0.3186, 0.3039, 0.0615], ["O", 0.7984, 0.7435, 0.0299], ["In", 0.4028, 0.5694, 0.8705], ["O", 0.6107, 0.7917, 0.9117], ["Al", 0.8255, 0.5597, 0.6428], ["O", 0.5218, 0.8054, 0.6074], ["O", 0.1607, 0.8353, 0.8793], ["N", 0.0708, 0.2379, 0.6819], ["O", 0.2835, 0.5875, 0.0173], ["O", 0.4241, 0.7661, 0.0709], ["O", 0.467, 0.3889, 0.358], ["O", 0.7436, 0.487, 0.3711], ["In", 0.6075, 0.7198, 0.0886], ["O", 0.8757, 0.6187, 0.511], ["Al", 0.3985, 0.8717, 0.5654], ["Al", 0.5521, 0.9881, 0.1819], ["Al", 0.3581, 0.1261, 0.5604], ["In", 0.7511, 0.1833, 0.9244], ["O", 0.4089, 0.6174, 0.247], ["O", 0.1761, 0.4628, 0.6615], ["O", 0.7405, 0.1557, 0.7385], ["Al", 0.1971, 0.8476, 0.3455], ["In", 0.1348, 0.0003, 0.9467], ["O", 0.7305, 0.6741, 0.676], ["Al", 0.8935, 0.4568, 0.8499], ["O", 0.858, 0.964, 0.2241], ["O", 0.5979, 0.3317, 0.7733], ["Al", 0.112, 0.0811, 0.6842], ["O", 0.8693, 0.4061, 0.1829], ["O", 0.9591, 0.6538, 0.2665], ["O", 0.5542, 0.502, 0.9212], ["Al", 0.054, 0.733, 0.908], ["In", 0.1155, 0.382, 0.2827], ["O", 0.5553, 0.0114, 0.793], ["Al", 0.1704, 0.6007, 0.7196], ["O", 0.0716, 0.8034, 0.4278], ["N", 0.7102, 0.0275, 0.4808], ["In", 0.6649, 0.9906, 0.6545], ["O", 0.1081, 0.5981, 0.8618], ["O", 0.4039, 0.1817, 0.4294], ["In", 0.6037, 0.4245, 0.4701], ["O", 0.4636, 0.4088, 0.112], ["Al", 0.3279, 0.6748, 0.1431], ["O", 0.3935, 0.1945, 0.6938], ["O", 0.4091, 0.2152, 0.9244], ["O", 0.4113, 0.9538, 0.2177], ["Al", 0.1374, 0.5211, 0.9974], ["O", 0.2057, 0.0834, 0.8104], ["O", 0.0805, 0.248, 0.1537], ["Al", 0.4206, 0.4743, 0.2441], ["Al", 0.0812, 0.6665, 0.1825], ["O", 0.6056, 0.6096, 0.4889], ["O", 0.6161, 0.263, 0.5377], ["O", 0.7389, 0.0033, 0.9512], ["In", 0.8524, 0.152, 0.4661], ["O", 0.8568, 0.2675, 0.6098], ["O", 0.7682, 0.5386, 0.8469], ["O", 0.0366, 0.7175, 0.0535], ["O", 0.6089, 0.1125, 0.2511], ["In", 0.1948, 0.3308, 0.7798]]}, "run_times": ["r²SCAN and HSE06 on the channel's crystal in our DFT code (8 atoms): 8 s on 16 vCPUs (Intel Xeon).", "melt, quench and vibrations of the glass with PET-MAD, 6 runs (122 atoms): 2,618 to 3,286 s each on 4 vCPUs (AMD EPYC).", "r²SCAN relaxation of the glass in our DFT code, 6 runs (122 atoms): 115 to 211 s each on 16 vCPUs (AMD EPYC, Intel Xeon).", "levels of the glass in our DFT code, once with HSE06 and twice with dielectric-dependent PBE0, 6 runs (122 atoms): 217 to 727 s each on 16 vCPUs (AMD EPYC, Intel Xeon).", "melt and quench of the insulator on the channel with PET-MAD, 10 runs (296 atoms): 1,375 to 2,156 s each on 16 vCPUs (AMD EPYC).", "r²SCAN relaxation of the stack in our DFT code, 10 runs (392 atoms): 170 to 705 s each on 16 vCPUs (AMD EPYC, Intel Xeon)."]}